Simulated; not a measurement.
{"formula": "Zn4Si2O7(OH)2·H2O", "space_group": "Imm2", "property": "a first look at the mean thermal expansion and, from orthorhombic up, each axis's", "method": {"name": "quasi-harmonic phonons in a learned potential, starting from the crystal as relaxed in r²SCAN", "program": "the learned potential PET-MAD", "settings": {"potential": "PET-MAD"}, "in_general": "The potential, not DFT, relaxes the crystal, whose phonons are calculated with it pulled and pushed. Grüneisen's relation gives the expansion, at the volume of 0 K. A potential's phonons can change erratically with strain. Which axis expands most is often wrong. The potential gives the forces and stresses. Our own scripts relax the crystal and take its compliance and force constants by finite differences, phonopy interpolates those, and the scripts sum over the modes."}, "caution": "Some of these results are doubtful; see the notes after them.", "values": {"mean_linear_thermal_expansion_at_300_K_by_a_learned_potential_in_10⁻⁶/K": null, "mean_linear_thermal_expansion_from_300_to_1000_K_by_a_learned_potential_in_10⁻⁶/K": null, "mean_Grüneisen_parameter_at_300_K_by_a_learned_potential": null, "thermal_pressure_coefficient_at_300_K_by_a_learned_potential_in_MPa/K": null, "Reuss_bulk_modulus_at_300_K_by_a_learned_potential_in_GPa": null, "heat_capacity_at_constant_pressure_at_300_K_by_a_learned_potential_in_J/(K·mol_of_atoms)": null, "thermal_expansion_along_a_at_300_K_by_a_learned_potential_in_10⁻⁶/K": null, "thermal_expansion_along_b_at_300_K_by_a_learned_potential_in_10⁻⁶/K": null, "thermal_expansion_along_c_at_300_K_by_a_learned_potential_in_10⁻⁶/K": null}, "structure": {"cell": {"a": 8.423, "b": 10.719, "c": 5.089}, "sites": [["Zn", "8e", 0.2029, 0.1623, 0], ["H", "4c", 0.3777, 0, 0.1736], ["H", "4c", 0.411, 0, 0.6482], ["Si", "4d", 0, 0.1465, 0.507], ["O", "2a", 0, 0, 0.5937], ["O", "2b", 0, 0.5, 0.027], ["O", "4c", 0.3041, 0, 0.0277], ["O", "4d", 0, 0.165, 0.1911], ["O", "8e", 0.1599, 0.2061, 0.6343]], "relaxed_in": "r²SCAN", "starting_structure": "a measured one from the Crystallography Open Database"}, "notes_on_the_results": {"notes": ["Thermal expansion, quasi-harmonic to first order, in the learned potential PET-MAD, which learned r²SCAN: not settled, since on a structure that the potential relaxed and DFT didn't, the crystal's phonons, averaged over its pulls and pushes, have an imaginary mode of 98i cm⁻¹ at q = (0.01, 0.90, 0.39), which has 64% of its kinetic energy on O. It may be unstable, or turn so under a slight strain, but a potential can also invent such a mode. Here q is in the reciprocal axes of the conventional cell."]}, "run_times": {"this_calculation": ["The learned potential PET-MAD, relaxation (20 atoms): 29 s on 4 vCPUs (AMD EPYC).", "The learned potential PET-MAD, relaxation, and quasi-harmonic phonons in supercells (20-atom unit cell): 11 min on 4 vCPUs (AMD EPYC).", "Together these used 44 vCPU-minutes."]}}